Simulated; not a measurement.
{"formula": "MgAu2", "space_group": "C2/m", "property": "Mössbauer parameters", "of": {"nucleus": "197Au"}, "method": {"name": "r²SCAN", "program": "dft", "known_error": "Those of linear gold(I) were 11 to 38% too small, and those of square-planar gold(III) up to 1.9 mm/s off, most of all where the measured one is near zero."}, "notes": ["Spin–orbit coupling is left out, which can move the gradients at and beside Au. In our tests it moved some heavy elements' by next to nothing, and Bi's in Bi₂Se₃ by over half.", "Where the asymmetry is near 1, the signs and Vzz's axis say little.", "The line was fitted to shifts from −1.47 to +2.45 mm/s, so one outside that range may be further off."], "structure": {"cell": {"a": 8.948, "b": 4.22, "c": 5.729, "beta": 104.65}, "sites": [["Mg", "4i", 0.3458, 0, 0.1923], ["Au", "2a", 0, 0, 0], ["Au", "2c", 0, 0, 0.5], ["Au", "4i", 0.3258, 0, 0.6917]], "relaxed_in": "r²SCAN", "starting_structure": "a calculated one from the Alexandria database"}, "values": {"sites": {"Au1": {"isomer_shift_mm_per_s": null, "quadrupole_splitting_mm_per_s": 1.56, "Vzz_1e21_V_per_m2": 13.1, "asymmetry": 0.9, "Vzz_axis": "at 70° to its shortest bond (to Au)"}, "Au2": {"isomer_shift_mm_per_s": null, "quadrupole_splitting_mm_per_s": 1.23, "Vzz_1e21_V_per_m2": 11.6, "asymmetry": 0.12, "Vzz_axis": "along b"}, "Au3": {"isomer_shift_mm_per_s": null, "quadrupole_splitting_mm_per_s": 0.94, "Vzz_1e21_V_per_m2": 8.22, "asymmetry": 0.69, "Vzz_axis": "towards a neighbouring Mg"}}}, "ground_state": {"method": "r²SCAN", "program": "dft", "energy_above_hull_meV_per_atom": 18, "magnetic_order": "none"}, "notes_on_the_results": {"notes": ["The parameters are for atoms at rest. Velocities are for the γ ray of 77.3 keV. The splitting has the sign of eQVzz, for the ground level's tabulated quadrupole moment Q of +547 mb (Stone, IAEA, INDC(NDS)-0833, 2021). A site's number counts its element's sites in the structure's order.", "At Au1 the isomer shift comes out as +2.04 mm/s.", "At Au2 the isomer shift comes out as +1.29 mm/s.", "At Au3 the isomer shift comes out as +2.54 mm/s.", "By Löwdin's projections in the DFT code, Au1's d orbitals hold 9.80 electrons, and dxy + dx²−y² − (dxz + dyz)/2 − dz² is −0.02, with z along the axis of Vzz; Au2's d orbitals hold 9.80 electrons, and dxy + dx²−y² − (dxz + dyz)/2 − dz² is −0.01, with z along the axis of Vzz; Au3's d orbitals hold 9.81 electrons, and dxy + dx²−y² − (dxz + dyz)/2 − dz² is 0.00, with z along the axis of Vzz. These counts move charge from anions to cations, so they compare only between sites with like neighbours, and to about 0.03 electron. A positive imbalance makes Vzz more positive, but uneven p orbitals, which aren't counted, often outweigh it.", "The isomer shift is against a source in Pt, from the density at the nucleus by a straight line that is fitted to the measured shifts of 12 sites. It misses those by nearly a fifth of their range, so the shift isn't given as a value.", "The remaining notes are on the crystal's structure and ground state.", "Another structure of this formula, one from the Materials Project in space group Cmcm, lies 13 meV per atom below the crystal."]}, "run_times": {"this_property": ["r²SCAN single point with electric field gradients (6 atoms, 3,840 k-points): 61 s on 16 vCPUs (Intel Xeon).", "r²SCAN single point with electric field gradients on a coarser k-mesh as a check (6 atoms, 1,944 k-points): 2.1 min on 4 vCPUs (Intel Xeon).", "r²SCAN single point (6 atoms, 972 k-points): 56 s on 4 vCPUs (Intel Xeon).", "Together these used 28 vCPU-minutes."]}}